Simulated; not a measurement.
{"formula": "Sr3AcSb2N", "space_group": "Immm", "property": "refractive index and optical absorption", "method": {"name": "r²SCAN+rVV10 by independent particles, moved to HSE06's gap, without excitons, local fields, phonons or spin–orbit coupling", "program": "dft", "known_error": "In our tests on 54 crystals with direct gaps over 1.2 eV, it missed the refractive index measured below the gap by 3% on average, while Abbe numbers were about a quarter too high, and absorption near the edge was often only half the measured."}, "notes": ["The onsets share the error of HSE06's gap. In our tests on 150 semiconductors to which it gave 1 to 4 eV, HSE06 missed the measured gap by 0.3 eV on average, and was up to about 1 eV too narrow in ionic ones.", "Coordinates of k are in the reciprocal axes of the conventional cell.", "The remaining notes are on the crystal's structure and ground state.", "Without spin–orbit coupling, a narrow gap in r²SCAN+rVV10 of a compound of Sb, Te, Hg or Tl can be too wide as well as too narrow."], "caution": "Some of these results are doubtful; see the notes after them.", "structure": {"cell": {"a": 5.106, "b": 5.108, "c": 17.133}, "sites": [["Sr", "2a", 0, 0, 0], ["Sr", "4j", 0.5, 0, 0.3334], ["Ac", "2c", 0.5, 0.5, 0], ["Sb", "4j", 0.5, 0, 0.1385], ["N", "2d", 0.5, 0, 0.5]], "relaxed_in": "r²SCAN+rVV10", "starting_structure": "a calculated one from the Alexandria database"}, "values": {"refractive_index_at_long_wavelengths": 2.82, "electronic_permittivity": 7.96, "refractive_index_at_589_nm": 3.37, "refractive_index_at_589_nm_by_polarisation": {"along a": 3.37, "along b": 3.55, "along c": 3.23}, "birefringence_at_long_wavelengths": 0.211, "birefringence_at_589_nm": 0.328, "abbe_number": null, "onset_of_direct_absorption_at_1_per_μm_eV": 1.68, "onset_above_band_gap_eV": 0.64, "onset_of_direct_absorption_at_10_per_μm_eV": 2.3, "direct_absorption_at_589_nm_per_μm": 7.2, "efficiency_of_an_ideal_solar_cell_0.5_μm_thick_by_direct_absorption_percent": 16.1}, "ground_state": {"method": "r²SCAN+rVV10", "program": "dft", "energy_above_hull_meV_per_atom": 0, "magnetic_order": "none"}, "notes_on_the_results": {"notes": ["Every transition is moved up by 0.55 eV, which makes the least direct gap 1.08 eV, as in HSE06. The band gap in HSE06 is 1.04 eV, and without phonons nothing is absorbed between the two.", "The transition across r²SCAN+rVV10's least direct gap, at the zone-boundary point k = (0, 0, 1), is weak: its Kane energy 2|p|²/m is 0.02 eV, as a mean over polarisations (0.05 along a, 0.00 along b and 0.00 along c). The first transition at that point whose mean Kane energy is 1 eV or more lies 0.59 eV higher.", "Direct absorption that is under 1 per μm, but can still matter in a thick piece, begins at the least direct gap of 1.08 eV.", "Some polarisation reaches 1 per μm at 1.65 eV, and at 2.08 eV all of them do, a spread of 0.43 eV. By axis, it is first reached at 1.90 eV along a, 1.65 eV along b and 2.08 eV along c.", "Up to 8 eV, the mean ε₂, smoothed by 0.1 eV, has peaks of 12 at 3.8 eV and 9.6 at 4.8 eV.", "Light of 589 nm lies above the direct gap, so the index there is the real part of a complex one, which we haven't tested and which can change fast with the wavelength. The mean index rises by 0.2178 from 656 to 486 nm, for an Abbe number of 10.9, which doesn't count, since the crystal absorbs at or near those wavelengths.", "Sunlight (AM1.5G) offers 46.3 mA/cm² above the band gap of 1.04 eV, of which a film 500 nm thick on a mirror, with no reflection at its front, absorbs 24.0. With only the radiative loss of a perfect absorber with that gap, a film's efficiency would be 16.1%. That is as uncertain as the absorption near the edge.", "The shift exceeds the gap that it corrects, so the strength of the absorption near the edge is uncertain. If p, d or f levels of Sb form a band edge, spin–orbit coupling mixes them, which can brighten a weak or forbidden transition, though not one that parity forbids, and can shrink the spread between polarisations.", "Spin–orbit coupling, which is left out, narrows the band gap by 0.12 eV, but hardly changes the least direct one."]}, "run_times": {"this_property": ["HSE06 single point with band energies (7 atoms, 64 k-points, bands at 1 k-point): 16 s on 16 vCPUs (AMD EPYC).", "r²SCAN+rVV10 single point with independent-particle optics, 2 runs (7 atoms, 147 k-points): 67 s (1 k-point for the optics, 39 empty bands) and 8.3 min (67 empty bands, k·p interpolation between the k-points) on 4 vCPUs (Intel Xeon).", "Together these used 42 vCPU-minutes."]}}